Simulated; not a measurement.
{"formula": "Cs2CaI3Br", "space_group": "Immm", "property": "electric field gradients and quadrupole couplings", "method": {"name": "r²SCAN+rVV10", "program": "dft", "known_error": "In our tests on 74 crystals, 83 quadrupole couplings of various elements lay typically 10% from the measured ones, and within 25% four times in five, though small ones can be far off."}, "notes": ["The gradients are for atoms at rest. Vzz is the tensor's principal value of largest size. A coupling is the size of eQVzz/h, for the isotope's tabulated quadrupole moment Q (Stone, IAEA, INDC(NDS)-0833, 2021). A site's number counts its element's sites in the structure's order.", "Spin–orbit coupling is left out, which can move the gradients at and beside I. In our tests it moved some heavy elements' by next to nothing, and Bi's in Bi₂Se₃ by over half.", "The remaining notes are on the crystal's structure and ground state.", "The gap of a halide in r²SCAN+rVV10 is typically 25 to 35% too narrow, by our tests.", "With spin–orbit coupling a gap in r²SCAN+rVV10 is usually too narrow, so it needn't be nearer the real one than the gap without."], "values": {"sites": {"Cs": {"Vzz_1e21_V_per_m2": -1.39, "asymmetry": 0.23, "isotope": "133Cs", "quadrupole_coupling_size_MHz": 0.115, "highest_NQR_line_MHz": 0.025}, "Ca": {"Vzz_1e21_V_per_m2": -0.81, "asymmetry": 0.37, "isotope": "43Ca", "quadrupole_coupling_size_MHz": 0.798, "highest_NQR_line_MHz": 0.169}, "I1": {"Vzz_1e21_V_per_m2": 10.8, "asymmetry": 0.14, "isotope": "127I", "quadrupole_coupling_size_MHz": 179, "highest_NQR_line_MHz": 53.5}, "I2": {"Vzz_1e21_V_per_m2": 6.25, "asymmetry": 0.39, "isotope": "127I", "quadrupole_coupling_size_MHz": 104, "highest_NQR_line_MHz": 30.4}, "Br": {"Vzz_1e21_V_per_m2": 7.88, "asymmetry": 0.36, "Vzz_axis": "along a (towards a neighbouring Ca)", "isotope": "79Br", "quadrupole_coupling_size_MHz": 58.8, "highest_NQR_line_MHz": 30.0}}}, "structure": {"cell": {"a": 5.637, "b": 6.036, "c": 19.187}, "sites": [["Cs", "4i", 0, 0, 0.3601], ["Ca", "2a", 0, 0, 0], ["I", "2d", 0.5, 0, 0.5], ["I", "4i", 0, 0, 0.1629], ["Br", "2b", 0, 0.5, 0.5]], "relaxed_in": "r²SCAN+rVV10", "starting_structure": "a calculated one from the Alexandria database"}, "ground_state": {"method": "r²SCAN+rVV10", "program": "dft", "energy_above_hull_meV_per_atom": 19, "magnetic_order": "none"}, "notes_on_the_results": {"notes": ["By Löwdin's projections, Br's p orbital along the axis of Vzz holds 1.79 electrons, and the two across it 1.85 each on average. These counts move charge from anions to cations, so they compare only between sites with like neighbours, and to about 0.03 electron. In our tests an imbalance of under 0.2 electron followed the gradient poorly."]}, "run_times": {"this_property": ["r²SCAN+rVV10 single point with electric field gradients (7 atoms, 144 k-points): 40 s on 4 vCPUs (Intel Xeon).", "r²SCAN+rVV10 single point (7 atoms, 144 k-points): 48 s on 4 vCPUs (Intel Xeon).", "Together these used 5.9 vCPU-minutes."]}}